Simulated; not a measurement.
{"material": "amorphous Si₇₉Ca₂₁ oxynitride with 18% N", "nominal_atomic_percent": {"Ca": 7.95, "N": 11.19, "O": 50.97, "Si": 29.9}, "how_its_cells_were_made": "The learned potential PET-MAD-S 1.6 cooled 6 melts of about 101 atoms (starting temperature 3900 to 4100 K) at 85 to 91 K/ps, with its pressure corrected to DFT's, to 45% of their starting temperature, and then to 300 K in a few ps. VASP, in r²SCAN+rVV10 without spin, then relaxed each glass's atoms and volume at 0 K. Springs kept the hot anions from pairing. So fast a quench leaves more disorder than a real glass has, and the composition may really crystallise or unmix.", "cell": "Number 2 of 6. One cell's values scatter about the glass's.", "atoms_in_the_cell": {"Ca": 8, "N": 10, "O": 51, "Si": 29}, "structure": {"method": "A learned potential's quench, last relaxed in r²SCAN+rVV10 by our DFT code.", "cubic_cell_side_angstrom": 11.187, "positions_angstrom": {"Ca": [[9.09, 3.93, 9.75], [6.56, 8.78, 6.27], [0.57, 6.23, 9.54], [10.58, 9.88, 1.42], [5.18, 0.3, 4.42], [2.53, 2.66, 9.47], [9.65, 6.38, 2.14], [0.17, 2.8, 1.21]], "N": [[5.01, 10.92, 9.26], [10.07, 10.69, 7.04], [9.53, 1.92, 4.17], [11.01, 8.23, 5.89], [6.49, 9.34, 3.77], [3.59, 0.17, 2.54], [8.59, 8.25, 7.4], [9.41, 5.7, 6.81], [0.94, 8.24, 8.41], [7.89, 4.89, 2.74]], "O": [[3.6, 5.4, 5.71], [0.53, 1.98, 10.43], [2.48, 2.54, 1.82], [4.45, 4.72, 0.7], [4.86, 7.64, 4.96], [10.85, 3.38, 5.99], [2.43, 4.86, 10.13], [11.12, 4.17, 8.56], [0.6, 6.75, 1.83], [6.97, 3.84, 0.37], [9.93, 5.95, 4.46], [7.39, 3.24, 8.74], [7.39, 11.12, 7.96], [2.78, 4.79, 3.26], [5.44, 4.58, 3.97], [5.33, 10.62, 6.49], [0.78, 2.98, 3.63], [3.44, 2.87, 4.49], [0.85, 0.98, 8.11], [2.51, 7.77, 6.16], [0.67, 1.07, 5.45], [5.4, 1.85, 7.61], [9.55, 1.19, 9.09], [11.13, 10.5, 10.07], [1.55, 10.15, 6.52], [2.44, 10.05, 9.77], [1.87, 9.19, 1.72], [5.2, 4.49, 7.88], [9.57, 4.18, 0.82], [0.68, 5.68, 6.43], [7.29, 6.26, 4.91], [3.26, 0.96, 11.05], [5.92, 6.84, 2.71], [4.99, 3.02, 9.96], [5.03, 2.25, 1.33], [0.68, 8.24, 10.96], [8.08, 3.84, 5.39], [6.88, 1.56, 4.65], [10.54, 0.88, 1.87], [4.01, 8.64, 2.82], [9.47, 6.3, 9.43], [8.72, 9.49, 5.06], [8.72, 1.8, 6.69], [7.06, 6.3, 8.39], [4.79, 7.07, 7.38], [4.16, 9.75, 0.45], [9.05, 8.49, 2.57], [8.21, 2.18, 1.86], [8.48, 10.91, 2.79], [4.76, 6.25, 9.84], [2.93, 6.96, 0.45]], "Si": [[8.14, 9.47, 3.5], [0.47, 0.13, 6.75], [3.61, 5.69, 10.87], [3.65, 1.37, 1.41], [8.14, 3.78, 1.54], [6.61, 5.6, 3.49], [8.62, 6.78, 8.15], [3.85, 10.68, 10.32], [5.7, 0.2, 7.86], [11.1, 0.86, 9.48], [1.28, 8.57, 6.83], [3.43, 9.82, 1.9], [10.84, 4.54, 7.07], [5.38, 8.17, 3.48], [10.68, 6.6, 5.79], [1.05, 9.27, 9.69], [8.17, 2.22, 5.22], [5.86, 3.11, 8.51], [9.17, 1.17, 2.69], [11.03, 2.3, 4.81], [5.48, 6.0, 8.41], [3.93, 4.49, 4.43], [5.39, 3.46, 0.3], [9.58, 9.14, 6.41], [8.57, 5.33, 5.28], [8.83, 0.58, 7.71], [1.61, 7.69, 1.06], [2.35, 3.21, 3.29], [3.88, 6.97, 6.05]]}}, "density": {"method": "The volume that VASP's r²SCAN+rVV10 gave after the learned potential's quench.", "known_error": "It was 4% from the measured density (root mean square) in 45 oxide glasses and dense films.", "g_per_cm3": 2.48}, "thermal_conductivity": {"method": "Calculated by the harmonic theory of Allen and Feldman, in r²SCAN+rVV10 without spin, by our plane-wave PAW DFT code. That relaxed the cell's atoms again at its volume, to 0.003 eV/Å, and found its force constants by perturbation theory, at 500 eV and Γ. They were interpolated to 4×4×4 wavevectors, with the long-ranged forces of the Born charges. A mode's diffusivity sums its couplings to the others by the heat flux, and we gave that sum's delta function a Gaussian's standard deviation of 1.5 meV, which is four spacings of the lower half of the modes. The modes have Bose–Einstein statistics, and the structure is frozen at every temperature. Anharmonicity, the long free paths of sound waves, any electrons' heat and a film's interfaces are left out.", "known_error": "It usually reads low, and it failed its check on films. For about 55 bulk oxide glasses at room temperature, it gave a median 0.8 of the measured value, and 0.65 to 1.1 for eight in ten. About a quarter of those were measured as diffusivities, which we multiplied by our own heat capacities. For 19 oxide and nitride films the median was 0.8 too, but that range was 0.5 to 1.6, and it predicted the changes between one laboratory's films no better than assuming none. In–Zn and In–Ga–Zn oxides read 0.45 to 0.75, and no oxide of Hf or Zr could be checked. Other temperatures are nearly unchecked, and the cold values can be much lower still, as Si₃N₄'s was at 100 K.", "at_300_k_w_per_m_k": 0.88, "along_x_y_and_z_at_300_k_w_per_m_k": [0.883, 0.998, 0.759], "by_temperature_w_per_m_k": {"100 K": 0.449, "150 K": 0.619, "200 K": 0.736, "250 K": 0.819, "300 K": 0.88, "400 K": 0.963, "500 K": 1.01, "600 K": 1.05}}, "dielectric_response": {"method": "Perturbation theory in r²SCAN+rVV10 by our DFT code, on a shifted 2×2×2 mesh, with the ions' part from the harmonic modes at Γ. One soft mode can dominate that part in a cell.", "known_error": "These weren't themselves checked against measurements. In 356 oxide cells both constants were a median 2% above those of a method in VASP, whose static constant erred by about 25% against measured oxides. That one was 1.6 to 1.8 times too high for five of nine films with much La or Zr, and only 0.4 to 0.6 of the four highest measured constants, those of Nb₂O₅, SrTa₂O₆, LaLuO₃ and a bismuth borate.", "electronic_dielectric_constant": 2.54, "static_dielectric_constant": 6.74, "mean_born_charges_e": {"Ca": 2.34, "N": -2.03, "O": -1.74, "Si": 3.12}}, "run_times": ["r²SCAN+rVV10 relaxation, perturbation theory with a field and Allen–Feldman sums in our DFT code (98 atoms): 412 s on 16 vCPUs (AMD EPYC)."]}